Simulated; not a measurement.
{"series": "Capture at the levels of Nb_Ga in zinc-blende GaP", "what_changes": "the charge", "about": "These values are gathered from the members' own records, and the series may have further members that aren't given here. A pair of members is compared in the methods that have both. The methods disagree on it if two put it in opposite orders, each by more than any stated margin, and it's otherwise too close to tell if one is within that margin. Signs are counted likewise. A percentage is null where the mean size is within the margin. Agreement between methods doesn't show that they're right.", "quantities": [{"quantity": "the level above the valence band, in eV", "methods_and_checks": ["DFT, in supercells of 120 to 224 sites, with the screened hybrid HSE06, r²SCAN with 1/ε∞ of exact exchange (DD-r²SCAN), the middle-range hybrid HISS and plain r²SCAN. Each has its own band edges and its own curves, along the line between the two charges' minima. A small v is a vacancy. HSE06's levels passed their lab check, missing 55 measured ones, mostly in Si, Ge and GaN, by 0.13 eV on average (10% of the gap), while HISS's and r²SCAN's failed it. HSE06's differences within a host missed by 0.14 eV, nearly their own mean size, its only three in oxides were about 0.4 eV too shallow, and no gate oxide or silicon nitride was checked."], "members": [{"member": "(+1/0)", "HSE06": 0.52, "DD-r²SCAN": 0.5, "HISS": 0.57, "r²SCAN": 0.31}, {"member": "(0/-1)", "note": "Its own record has further notes.", "HSE06": 2.15, "DD-r²SCAN": 2.2, "HISS": 2.49, "r²SCAN": 1.81}], "agreement": {"margin": 0.03, "all methods": {"on_each_member's_sign": {"agree": 2, "disagree": 0}, "on_each_pair's_order": {"agree": 1, "disagree": 0}}, "DD-r²SCAN against HSE06": {"on_each_member's_sign": {"agree": 2, "disagree": 0}, "on_each_pair's_order": {"agree": 1, "disagree": 0}, "mean_difference": 0.015, "mean_absolute_difference_as_percent_of_the_mean_size": 2.6, "mean_absolute_difference_in_changes_between_members_as_percent_of_their_mean_size": 4.3}, "HISS against HSE06": {"on_each_member's_sign": {"agree": 2, "disagree": 0}, "on_each_pair's_order": {"agree": 1, "disagree": 0}, "mean_difference": 0.195, "mean_absolute_difference_as_percent_of_the_mean_size": 14.6, "mean_absolute_difference_in_changes_between_members_as_percent_of_their_mean_size": 17.8}, "r²SCAN against HSE06": {"on_each_member's_sign": {"agree": 2, "disagree": 0}, "on_each_pair's_order": {"agree": 1, "disagree": 0}, "mean_difference": -0.275, "mean_absolute_difference_as_percent_of_the_mean_size": 20.6, "mean_absolute_difference_in_changes_between_members_as_percent_of_their_mean_size": 8.0}}}, {"quantity": "the mean of the two charges' relaxation energies, in eV", "methods_and_checks": ["DFT, in supercells of 120 to 224 sites, with the screened hybrid HSE06, r²SCAN with 1/ε∞ of exact exchange (DD-r²SCAN), the middle-range hybrid HISS and plain r²SCAN. Each has its own band edges and its own curves, along the line between the two charges' minima. A small v is a vacancy. These missed their lab check: 20 in HSE06, mostly in GaN, were too large by 0.17 eV on average (53% of their mean), as an offset and not a factor, though changes within a host were good to 28%."], "members": [{"member": "(+1/0)", "HSE06": 0.12, "DD-r²SCAN": 0.12, "HISS": 0.14, "r²SCAN": 0.11}, {"member": "(0/-1)", "note": "Its own record has further notes.", "HSE06": 0.08, "DD-r²SCAN": 0.08, "HISS": 0.09, "r²SCAN": 0.08}], "agreement": {"margin": 0.03, "all methods": {"on_each_member's_sign": {"agree": 2, "disagree": 0}, "on_each_pair's_order": {"agree": 0, "disagree": 0, "too_close_to_tell": 1}}, "DD-r²SCAN against HSE06": {"on_each_member's_sign": {"agree": 2, "disagree": 0}, "on_each_pair's_order": {"agree": 1, "disagree": 0}, "mean_difference": 0.0, "mean_absolute_difference_as_percent_of_the_mean_size": 0.0, "mean_absolute_difference_in_changes_between_members_as_percent_of_their_mean_size": 0.0}, "HISS against HSE06": {"on_each_member's_sign": {"agree": 2, "disagree": 0}, "on_each_pair's_order": {"agree": 1, "disagree": 0}, "mean_difference": 0.015, "mean_absolute_difference_as_percent_of_the_mean_size": 15.0, "mean_absolute_difference_in_changes_between_members_as_percent_of_their_mean_size": 25.0}, "r²SCAN against HSE06": {"on_each_member's_sign": {"agree": 2, "disagree": 0}, "on_each_pair's_order": {"agree": 0, "disagree": 0, "too_close_to_tell": 1}, "mean_difference": -0.005, "mean_absolute_difference_as_percent_of_the_mean_size": 5.0, "mean_absolute_difference_in_changes_between_members_as_percent_of_their_mean_size": 25.0}}}]}